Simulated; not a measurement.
{"formula": "Ba3NiTa2O9", "space_group": "P-3m1", "property": "infrared spectrum", "method": {"name": "r²SCAN+U (U = 2.4 eV on Ni), from the harmonic vibrations at Γ and the Born charges, with those charges from Berry phases, and with the electronic permittivity in HSE06", "program": "dft", "known_error": "In our tests of r²SCAN on 200 measured infrared and Raman lines of 41 crystals, half of the frequencies were within 1.6% and nine in ten within 7%, soft ones worst, but no intensity was compared with a measurement; none of those tests was on a magnet."}, "notes": ["By symmetry, the optical modes are 4A1g + 5Eg, seen in Raman spectra alone; 7A2u + 9Eu, seen in infrared spectra alone; and 2A1u + A2g, seen in neither.", "The magnetic order has less symmetry than the atoms, and the modes are averaged over its domains, so any splitting that it causes is left out.", "The lines are at their harmonic, transverse frequencies. Stability away from Γ wasn't calculated. Intensities are areas, averaged over directions and for a mole of the formula as it's written. A relative one has the largest as 100, and is null where symmetry forbids the line. Brackets give the direction of the field that is absorbed. Only the main shares of the kinetic energy are given. A line with no motion named may still stretch bonds.", "The values leave out spin–orbit coupling.", "The remaining notes are on the crystal's structure and ground state.", "In our tests on oxides of divalent Mn or Ni, the gap in r²SCAN with a U was mostly too narrow, by up to 1.8 eV.", "With spin–orbit coupling a gap in r²SCAN+U is usually too narrow, so it needn't be nearer the real one than the gap without.", "r²SCAN+U can choose the wrong magnetic order, or give one to a crystal that really has none."], "caution": "Some of these results are doubtful; see the notes after them.", "values": {"infrared_active_lines": 16, "strongest_line_cm-1": 222, "its_intensity_km_per_mol": 3653, "total_intensity_km_per_mol": 16555, "highest_polar_longitudinal_frequency_cm-1": 814, "lines": [{"frequency_cm-1": 99, "symmetry": "A2u (∥ c)", "relative_intensity": 0, "raman_active": false, "kinetic_energy": "Ba 90%"}, {"frequency_cm-1": 101, "symmetry": "Eg", "relative_intensity": null, "raman_active": true, "kinetic_energy": "Ba 85%"}, {"frequency_cm-1": 105, "symmetry": "A1g", "relative_intensity": null, "raman_active": true, "kinetic_energy": "Ba 86%"}, {"frequency_cm-1": 112, "symmetry": "Eu (⊥ c)", "relative_intensity": 0, "raman_active": false, "kinetic_energy": "Ba 89%"}, {"frequency_cm-1": 133, "symmetry": "A2u (∥ c)", "relative_intensity": 10, "raman_active": false, "kinetic_energy": "Ba 60%, Ta 20%"}, {"frequency_cm-1": 135, "symmetry": "Eu (⊥ c)", "relative_intensity": 14, "raman_active": false, "kinetic_energy": "Ba 63%, Ta 19%"}, {"frequency_cm-1": 160, "symmetry": "Eg", "relative_intensity": null, "raman_active": true, "kinetic_energy": "Ta 47%, O 39%"}, {"frequency_cm-1": 167, "symmetry": "Eu (⊥ c)", "relative_intensity": 7, "raman_active": false, "kinetic_energy": "O 74%, Ni 20%"}, {"frequency_cm-1": 178, "symmetry": "A1u", "relative_intensity": null, "raman_active": false, "kinetic_energy": "O 100%"}, {"frequency_cm-1": 187, "symmetry": "A2g", "relative_intensity": null, "raman_active": false, "kinetic_energy": "O 100%"}, {"frequency_cm-1": 213, "symmetry": "A1g", "relative_intensity": null, "raman_active": true, "kinetic_energy": "Ta 79%"}, {"frequency_cm-1": 216, "symmetry": "A2u (∥ c)", "relative_intensity": 15, "raman_active": false, "kinetic_energy": "Ni 83%"}, {"frequency_cm-1": 222, "symmetry": "Eu (⊥ c)", "relative_intensity": 100, "raman_active": false, "kinetic_energy": "O 53%, Ta 28%, Ni 17%"}, {"frequency_cm-1": 234, "symmetry": "Eu (⊥ c)", "relative_intensity": 87, "raman_active": false, "kinetic_energy": "O 51%, Ni 49%"}, {"frequency_cm-1": 262, "symmetry": "Eg", "relative_intensity": null, "raman_active": true, "kinetic_energy": "O 66%, Ta 33%"}, {"frequency_cm-1": 273, "symmetry": "A1u", "relative_intensity": null, "raman_active": false, "kinetic_energy": "O 100%"}, {"frequency_cm-1": 275, "symmetry": "Eu (⊥ c)", "relative_intensity": 15, "raman_active": false, "kinetic_energy": "O 98%"}, {"frequency_cm-1": 283, "symmetry": "A2u (∥ c)", "relative_intensity": 73, "raman_active": false, "kinetic_energy": "O 67%, Ta 28%"}, {"frequency_cm-1": 379, "symmetry": "Eg", "relative_intensity": null, "raman_active": true, "kinetic_energy": "O 97%"}, {"frequency_cm-1": 411, "symmetry": "Eu (⊥ c)", "relative_intensity": 0, "raman_active": false, "kinetic_energy": "O 100%"}, {"frequency_cm-1": 426, "symmetry": "A1g", "relative_intensity": null, "raman_active": true, "kinetic_energy": "O 94%"}, {"frequency_cm-1": 433, "symmetry": "A2u (∥ c)", "relative_intensity": 0, "raman_active": false, "kinetic_energy": "O 99%"}, {"frequency_cm-1": 515, "symmetry": "Eu (⊥ c)", "relative_intensity": 42, "raman_active": false, "kinetic_energy": "O 100%", "motion": "stretches Ta–O"}, {"frequency_cm-1": 556, "symmetry": "A2u (∥ c)", "relative_intensity": 45, "raman_active": false, "kinetic_energy": "O 97%", "motion": "stretches Ta–O"}, {"frequency_cm-1": 577, "symmetry": "Eg", "relative_intensity": null, "raman_active": true, "kinetic_energy": "O 96%", "motion": "stretches Ta–O"}, {"frequency_cm-1": 615, "symmetry": "Eu (⊥ c)", "relative_intensity": 43, "raman_active": false, "kinetic_energy": "O 97%", "motion": "stretches Ta–O"}, {"frequency_cm-1": 791, "symmetry": "A1g", "relative_intensity": null, "raman_active": true, "kinetic_energy": "O 97%", "motion": "stretches Ta–O"}, {"frequency_cm-1": 813, "symmetry": "A2u (∥ c)", "relative_intensity": 0, "raman_active": false, "kinetic_energy": "O 100%", "motion": "stretches Ta–O"}]}, "structure": {"cell": {"a": 5.764, "c": 7.09}, "sites": [["Ba", "1a", 0, 0, 0], ["Ba", "2d", "1/3", "2/3", 0.3387], ["Ni", "1b", 0, 0, 0.5], ["Ta", "2d", "1/3", "2/3", 0.8233], ["O", "3e", 0.5, 0, 0], ["O", "6i", 0.1715, 0.8285, 0.6751]], "relaxed_in": "r²SCAN+U (U = 2.4 eV on Ni)", "starting_structure": "a measured one from the Crystallography Open Database"}, "ground_state": {"method": "r²SCAN+U", "program": "dft", "energy_above_hull_meV_per_atom": 0, "magnetic_order": "antiferromagnetic"}, "notes_on_the_results": {"notes": ["The field's k-mesh was a little too coarse. So HSE06's response is corrected by half of the change that PBEsol+U shows from that mesh to a converged one, since HSE06's electronic permittivity changed by about that share in our tests. Uncorrected, the mean electronic permittivity is 4.30. In our tests HSE06's electronic permittivity was 5% below the measured one in MnO, and 7 to 25% below PBEsol+U's in four oxides.", "The second strongest line, at 234 cm⁻¹, is 87% as strong as the strongest, so a small error could make them change places.", "The Born charges, as means over directions and each element's atoms, are 2.79 for Ba, 2.58 for Ni, 6.66 for Ta and −2.70 for O."]}, "run_times": {"this_property": ["r²SCAN+U finite-difference Γ-point phonons with their ground state (30 atoms, 24 k-points, spin-polarised): 28 min on 16 vCPUs (AMD EPYC).", "r²SCAN+U single point with Berry-phase polarisation, 28 runs (30 atoms, 4×4×4 k-mesh, spin-polarised): 74 s to 6.0 min each on 16 vCPUs, summing to 73 min.", "HSE06 single point (30 atoms, 9 k-points, spin-polarised): 3.2 min on 16 vCPUs (AMD EPYC).", "HSE06 DFPT permittivity and Born charges with their ground state (30 atoms, 9 k-points, spin-polarised): 18 min on 32 vCPUs (AMD EPYC).", "PBEsol+U single point (30 atoms, 24 k-points, spin-polarised): 16 s on 4 vCPUs (AMD EPYC).", "PBEsol+U single point (30 atoms, 108 k-points, spin-polarised): 41 s on 16 vCPUs (AMD EPYC).", "PBEsol+U single point with band energies, 3 runs (30 atoms, 108 k-points, spin-polarised): from 27 s (bands at 10 k-points) to 56 s (bands at 75 k-points) on 16 vCPUs (AMD EPYC), summing to 1.9 min.", "PBEsol+U DFPT permittivity and Born charges with their ground state, 2 runs (30 atoms, spin-polarised): 2.6 min (9 k-points) and 3.2 min (24 k-points, 96-point k-mesh for the field's response in a reduced basis) on 16 vCPUs.", "Together these used 40 vCPU-hours."]}}